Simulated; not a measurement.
{"formula": "Na4SnS4", "space_group": "P-42_1c", "property": "Mössbauer parameters", "of": {"nucleus": "119Sn"}, "method": {"name": "r²SCAN", "program": "dft", "known_error": "In our tests its isomer shifts missed 27 measured ones by 0.12 mm/s on average, and its splittings were typically a quarter off, and too large for tin(II)."}, "notes": ["The parameters are for atoms at rest. Velocities are for the γ ray of 23.87 keV. The splitting has the sign of eQVzz, for the excited level's tabulated quadrupole moment Q of −132 mb (Stone, IAEA, INDC(NDS)-0833, 2021).", "The isomer shift is against CaSnO₃ or SnO₂, from the density at the nucleus by a straight line that is fitted to the measured shifts of 27 sites. How well it ranks similar crystals hasn't been tested.", "Spin–orbit coupling is left out, which can move the gradients at and beside Sn. In our tests it moved some heavy elements' by next to nothing, and Bi's in Bi₂Se₃ by over half.", "The remaining notes are on the crystal's structure and ground state.", "The gap in r²SCAN is typically 20 to 30% too narrow, by our tests."], "structure": {"cell": {"a": 7.827, "c": 6.965}, "sites": [["Na", "8e", 0.0925, 0.303, 0.4702], ["Sn", "2a", 0, 0, 0], ["S", "8e", 0.0943, 0.7605, 0.8107]], "relaxed_in": "r²SCAN", "starting_structure": "a calculated one from the Materials Project"}, "values": {"sites": {"Sn": {"isomer_shift_mm_per_s": 1.25, "quadrupole_splitting_mm_per_s": -0.25, "Vzz_1e21_V_per_m2": 2.97, "asymmetry": 0, "Vzz_axis": "along c"}}}, "ground_state": {"method": "r²SCAN", "program": "dft", "energy_above_hull_meV_per_atom": 0, "magnetic_order": "none"}, "notes_on_the_results": {"notes": ["By Löwdin's projections, Sn's valence shell holds 1.15 s and 2.04 p electrons, of which the p orbital along the axis of Vzz holds 0.67 electrons, and the two across it 0.68 each on average. These counts move charge from anions to cations, so they compare only between sites with like neighbours, and to about 0.03 electron. In our tests an imbalance of under 0.2 electron followed the gradient poorly. In a few test crystals an s electron was worth about +3.6 mm/s of shift, and a p electron −0.4."]}, "run_times": {"this_property": ["r²SCAN single point with electric field gradients (18 atoms, 96 k-points): 23 s on 4 vCPUs (AMD EPYC).", "r²SCAN single point (18 atoms, 96 k-points): 32 s on 4 vCPUs (AMD EPYC).", "Together these used 3.7 vCPU-minutes."]}}